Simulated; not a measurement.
{"series": "Capture at the (+2/+1) level of Pd on a cation's site, in several hosts", "what_changes": "the host", "about": "These values are gathered from the members' own records, and the series may have further members that aren't given here. A pair of members is compared in the methods that have both. The methods disagree on it if two put it in opposite orders, each by more than any stated margin, and it's otherwise too close to tell if one is within that margin. Signs are counted likewise. A percentage is null where the mean size is within the margin. Agreement between methods doesn't show that they're right.", "quantities": [{"quantity": "the level above the valence band, in eV", "methods_and_checks": ["DFT, in supercells of 120 to 224 sites, with the screened hybrid HSE06, r²SCAN with 1/ε∞ of exact exchange (DD-r²SCAN), the middle-range hybrid HISS and plain r²SCAN. Each has its own band edges and its own curves, along the line between the two charges' minima. A small v is a vacancy. HSE06's levels passed their lab check, missing 55 measured ones, mostly in Si, Ge and GaN, by 0.13 eV on average (10% of the gap), while HISS's and r²SCAN's failed it. HSE06's differences within a host missed by 0.14 eV, nearly their own mean size, its only three in oxides were about 0.4 eV too shallow, and no gate oxide or silicon nitride was checked."], "members": [{"member": "Pd_Zn in wurtzite ZnO", "note": "Its own record has further notes. It's outside the gap in r²SCAN.", "HSE06": 0.1, "DD-r²SCAN": 0.3, "HISS": 0.3, "r²SCAN": -0.52}, {"member": "Pd_Ti in rutile TiO₂", "note": "Its own record has further notes.", "HSE06": 0.35, "DD-r²SCAN": 0.44, "HISS": 0.82}, {"member": "Pd_Al in wurtzite AlN", "note": "It's outside the gap in r²SCAN.", "HSE06": 0.2, "DD-r²SCAN": 0.54, "HISS": 0.39}, {"member": "Pd_Hf in monoclinic HfO₂", "note": "Its own record has further notes.", "HSE06": 0.26, "DD-r²SCAN": 0.74, "HISS": 0.76}, {"member": "Pd_Mg in rock-salt MgO", "note": "Its own record has further notes.", "HSE06": 1.73, "DD-r²SCAN": 2.51, "HISS": 2.11, "r²SCAN": 1.1}]}, {"quantity": "the mean of the two charges' relaxation energies, in eV", "methods_and_checks": ["DFT, in supercells of 120 to 224 sites, with the screened hybrid HSE06, r²SCAN with 1/ε∞ of exact exchange (DD-r²SCAN), the middle-range hybrid HISS and plain r²SCAN. Each has its own band edges and its own curves, along the line between the two charges' minima. A small v is a vacancy. These missed their lab check: 20 in HSE06, mostly in GaN, were too large by 0.17 eV on average (53% of their mean), as an offset and not a factor, though changes within a host were good to 28%."], "members": [{"member": "Pd_Zn in wurtzite ZnO", "note": "Its own record has further notes. HSE06's, DD-r²SCAN's, HISS's and r²SCAN's rest on an extended curve.", "HISS": 1.67}, {"member": "Pd_Ti in rutile TiO₂", "note": "Its own record has further notes. HSE06's, DD-r²SCAN's and HISS's rest on an extended curve.", "HSE06": 1.0, "DD-r²SCAN": 0.97, "HISS": 1.2}, {"member": "Pd_Al in wurtzite AlN", "DD-r²SCAN": 0.6, "r²SCAN": 0.48}, {"member": "Pd_Hf in monoclinic HfO₂", "note": "Its own record has further notes. HSE06's rests on an extended curve.", "HSE06": 0.92, "DD-r²SCAN": 1.01, "HISS": 1.11}, {"member": "Pd_Mg in rock-salt MgO", "note": "Its own record has further notes.", "DD-r²SCAN": 1.6, "HISS": 1.61}]}, {"quantity": "the classical barrier to capturing an electron, in eV, where the level is in the gap and the curves give one under 2.5", "methods_and_checks": ["DFT, in supercells of 120 to 224 sites, with the screened hybrid HSE06, r²SCAN with 1/ε∞ of exact exchange (DD-r²SCAN), the middle-range hybrid HISS and plain r²SCAN. Each has its own band edges and its own curves, along the line between the two charges' minima. A small v is a vacancy. These missed their lab check: half of 16 in HSE06 were 0.12 to 2.3 eV where the measured activation energy is under 0.09, so a high one doesn't show that the real capture is slow."], "members": [{"member": "Pd_Zn in wurtzite ZnO", "note": "Its own record has further notes."}, {"member": "Pd_Ti in rutile TiO₂", "note": "Its own record has further notes. HSE06's and DD-r²SCAN's rest on an extended curve."}, {"member": "Pd_Al in wurtzite AlN", "note": "HSE06's is over 2.5."}, {"member": "Pd_Hf in monoclinic HfO₂", "note": "Its own record has further notes. HSE06's is over 2.5."}, {"member": "Pd_Mg in rock-salt MgO", "note": "Its own record has further notes. HSE06's and r²SCAN's rest on an extended curve."}]}, {"quantity": "the classical barrier to capturing a hole, in eV, where the level is in the gap and the curves give one under 2.5", "methods_and_checks": ["DFT, in supercells of 120 to 224 sites, with the screened hybrid HSE06, r²SCAN with 1/ε∞ of exact exchange (DD-r²SCAN), the middle-range hybrid HISS and plain r²SCAN. Each has its own band edges and its own curves, along the line between the two charges' minima. A small v is a vacancy. These missed their lab check: half of 16 in HSE06 were 0.12 to 2.3 eV where the measured activation energy is under 0.09, so a high one doesn't show that the real capture is slow."], "members": [{"member": "Pd_Zn in wurtzite ZnO", "note": "Its own record has further notes."}, {"member": "Pd_Ti in rutile TiO₂", "note": "Its own record has further notes. HSE06's, DD-r²SCAN's and HISS's rest on an extended curve.", "DD-r²SCAN": 0.07, "HISS": 0.04}, {"member": "Pd_Al in wurtzite AlN", "HSE06": 0.06, "DD-r²SCAN": 0.0, "HISS": 0.02}, {"member": "Pd_Hf in monoclinic HfO₂", "note": "Its own record has further notes.", "DD-r²SCAN": 0.02, "HISS": 0.03}, {"member": "Pd_Mg in rock-salt MgO", "note": "Its own record has further notes.", "HSE06": 0.02, "HISS": 0.06, "r²SCAN": 0.0}]}]}